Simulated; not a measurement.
{"formula": "C32H22CuN8O4S4", "space_group": "P1", "property": "band gap", "method": {"name": "HSE06, without phonons or spin–orbit coupling", "program": "dft", "known_error": "In our tests on nine magnetic oxides of copper, HSE06's gap was always wider than the measured one, by 1.4 eV on average."}, "notes": ["The least direct gap is taken within one spin.", "Coordinates of k are in the reciprocal axes of the conventional cell.", "The remaining notes are on the crystal's structure and ground state.", "r²SCAN+rVV10 can choose the wrong magnetic order, or give one to a crystal that really has none."], "caution": "The crystal's structure or ground state is in some doubt; see the notes after the results.", "values": {"band_gap_eV": 1.67, "gap_type": "indirect", "valence_top_at": "zone-boundary point k = (0, 0.5, 0)", "conduction_bottom_at": "zone-boundary point k = (0, 0, 0.5)", "least_direct_gap_eV": 1.7, "least_direct_gap_at": "zone-boundary point k = (0, 0.5, 0.5)", "sizes_of_the_largest_moments_within_atomic_spheres_μB": {"Cu": 0.47}}, "structure": {"cell": {"a": 6.695, "b": 10.437, "c": 11.798, "alpha": 74.71, "beta": 87.37, "gamma": 77.87}, "sites": [["Cu", "1a", 0.0033, -0.0003, 0.0001], ["C", "1a", 0.1065, 0.752, 0.2189], ["C", "1a", 0.1109, 0.691, 0.1279], ["C", "1a", 0.1426, 0.6697, 0.3344], ["C", "1a", 0.1557, 0.5483, 0.151], ["C", "1a", 0.207, 0.672, 0.6943], ["C", "1a", 0.2773, 0.1398, 0.3934], ["C", "1a", 0.296, 0.4322, 0.6957], ["C", "1a", 0.298, 0.2454, 0.4402], ["C", "1a", 0.3264, 0.4931, 0.8714], ["C", "1a", 0.3629, 0.297, 0.7518], ["C", "1a", 0.3904, 0.3591, 0.931], ["C", "1a", 0.3809, 0.7441, 0.6559], ["C", "1a", 0.401, 0.8512, 0.7014], ["C", "1a", 0.4111, 0.2592, 0.8708], ["C", "1a", 0.4153, 0.1047, 0.3097], ["C", "1a", 0.4575, 0.3107, 0.4046], ["C", "1a", 0.5201, 0.7051, 0.5733], ["C", "1a", 0.5534, 0.9234, 0.6612], ["C", "1a", 0.5721, 0.1735, 0.2762], ["C", "1a", 0.5906, 0.7596, 0.1072], ["C", "1a", 0.6099, 0.6612, 0.0455], ["C", "1a", 0.6222, 0.7275, 0.2276], ["C", "1a", 0.6769, 0.7732, 0.535], ["C", "1a", 0.6631, 0.5264, 0.1074], ["C", "1a", 0.6756, 0.5917, 0.2884], ["C", "1a", 0.6873, 0.8836, 0.5779], ["C", "1a", 0.6969, 0.4908, 0.2286], ["C", "1a", 0.7659, 0.3439, 0.293], ["C", "1a", 0.8449, 0.4497, 0.8406], ["C", "1a", 0.8377, 0.3209, 0.663], ["C", "1a", 0.8899, 0.3068, 0.8676], ["C", "1a", 0.8854, 0.2428, 0.7791], ["O", "1a", 0.4987, 0.9279, 0.9368], ["O", "1a", 0.5464, 0.9885, 0.0936], ["O", "1a", 0.8121, 0.0806, 0.5357], ["O", "1a", 0.9973, 0.9048, 0.4897], ["N", "1a", 0.1715, 0.6003, 0.4293], ["N", "1a", 0.1946, 0.4308, 0.1689], ["N", "1a", 0.2802, 0.5271, 0.7557], ["N", "1a", 0.5417, 0.9015, 0.0415], ["N", "1a", 0.5916, 0.2734, 0.3248], ["N", "1a", 0.7975, 0.3844, 0.567], ["N", "1a", 0.8069, 0.5677, 0.8177], ["N", "1a", 0.8431, 0.9615, 0.5317], ["H", "1a", 0.1059, 0.7175, 0.7544], ["H", "1a", 0.1184, 0.6743, 0.6184], ["H", "1a", 0.1552, 0.0851, 0.4216], ["H", "1a", 0.1897, 0.2784, 0.5029], ["H", "1a", 0.2505, 0.4701, 0.604], ["H", "1a", 0.3043, 0.5767, 0.9122], ["H", "1a", 0.2972, 0.8794, 0.7681], ["H", "1a", 0.3746, 0.2219, 0.7025], ["H", "1a", 0.4006, 0.026, 0.2685], ["H", "1a", 0.4188, 0.3335, 0.0246], ["H", "1a", 0.4622, 0.1535, 0.9163], ["H", "1a", 0.4848, 0.3926, 0.4379], ["H", "1a", 0.5059, 0.6209, 0.5389], ["H", "1a", 0.5734, 1.0062, 0.6959], ["H", "1a", 0.592, 0.691, 0.951], ["H", "1a", 0.6087, 0.8077, 0.2715], ["H", "1a", 0.6845, 0.1509, 0.2114], ["H", "1a", 0.687, 0.4476, 0.0611], ["H", "1a", 0.7078, 0.563, 0.382], ["H", "1a", 0.7886, 0.7438, 0.4723], ["H", "1a", 0.8428, 0.3339, 0.3752], ["H", "1a", 0.8681, 0.29, 0.2384], ["S", "1a", 0.0597, 0.9259, 0.1972], ["S", "1a", 0.0653, 0.7837, 0.984], ["S", "1a", 0.9501, 0.217, 0.0112], ["S", "1a", 0.9322, 0.0689, 0.805]], "relaxed_in": "r²SCAN+rVV10", "starting_structure": "a measured one from the Crystallography Open Database"}, "ground_state": {"method": "r²SCAN+rVV10", "program": "dft", "energy_above_hull_meV_per_atom": 365, "band_gap_eV": 0.67, "magnetic_order": "ferromagnetic", "kind_of_order_is_decided_in_this_method": false}, "notes_on_the_results": {"notes": ["Both edges belong to the minority spin.", "The remaining notes are on the crystal's structure and ground state.", "Its volume ends 6% smaller than in the measured structure from which it began. The calculation leaves out thermal and zero-point expansion.", "The magnetic order is undecided, since the lowest states are too close to rank with confidence.", "The gap depends on the order: in r²SCAN+rVV10 and on the same k-points, another state, with opposed spins and no net moment, has a gap that is 0.08 eV wider."]}, "run_times": {"this_property": ["HSE06 single point with band energies (71 atoms, 12 k-points, bands at 7 k-points, spin-polarised): 5.3 min on 32 vCPUs (Intel Xeon)."]}}